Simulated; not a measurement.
{"formula": "Na2TeO4", "space_group": "Pbcn", "property": "Seebeck coefficient against doping and temperature", "of": {"carriers": "electrons"}, "method": {"name": "Boltzmann equation at a constant relaxation time, on r²SCAN's bands with spin–orbit coupling", "program": "The DFT code and BoltzTraP2 26.3.1", "known_error": "In our only tests with gaps over 1 eV in r²SCAN, on three oxides and TiCoSb, whose gaps reach 2.2 eV, it fell short of all 14 measured coefficients, typically by a third. Our checks add no k-points between the lines that a note describes, so a value can occasionally be off by several times what they show, above all where many bands cross near an edge, as in a supercell."}, "notes": ["Each mass is that of one parabolic band with as many electrons and the same conductivity or Seebeck coefficient.", "The values without an axis are for grains of all orientations side by side.", "While one sign of carrier conducts, the coefficient depends on how the relaxation time changes with energy, and not on its length. The second set of values has scattering in proportion to the density of states, which in doped crystals missed measurements by more, nearly always falling short, and sometimes had the wrong sign.", "The highest power factor is sought among the dopings of 10¹⁷ to 10²¹ per cm³ that give the coefficient the carriers' own sign, and leave the Fermi level within 0.5 eV of the gap.", "Doping only moves the Fermi level in the static crystal's bands, which is crude at 10²¹ per cm³. Phonon drag and polarons are left out, and whether the crystal can be so doped or so heated isn't calculated.", "The remaining notes are on the crystal's structure and ground state.", "The gap in r²SCAN is typically 20 to 30% too narrow, by our tests."], "caution": "Some of these results are doubtful; see the notes after them.", "structure": {"cell": {"a": 5.736, "b": 12.151, "c": 5.214}, "sites": [["Na", "4c", 0, 0.1415, 0.25], ["Na", "4c", 0, 0.7247, 0.25], ["Te", "4c", 0, 0.4282, 0.25], ["O", "8d", 0.1791, 0.4494, 0.5716], ["O", "8d", 0.2024, 0.3256, 0.1119]], "relaxed_in": "r²SCAN", "starting_structure": "a measured one from the Crystallography Open Database"}, "values": {"net_doping_per_cm3": [1e+18, 1e+19, 1e+20, 1e+21], "seebeck_coefficient_microvolt_per_K": {"300 K": [-411, -220, -73, null], "600 K": [-503, -308, -133, null], "900 K": [-559, -362, -178, null]}, "seebeck_coefficient_with_scattering_by_density_of_states_microvolt_per_K": {"300 K": [-363, -175, -44, null], "600 K": [-451, -256, -87, null], "900 K": [-502, -305, -123, null]}, "seebeck_coefficient_by_axis_microvolt_per_K": {"a": {"300 K": [-410, -219, -72, null], "600 K": [-501, -306, -130, null], "900 K": [-555, -358, -172, null]}, "b": {"300 K": [-410, -220, -73, null], "600 K": [-503, -308, -133, null], "900 K": [-559, -362, -177, null]}, "c": {"300 K": [-412, -220, -74, null], "600 K": [-504, -309, -134, null], "900 K": [-561, -364, -180, null]}}, "conductivity_over_relaxation_time_1e18_per_ohm_m_s": {"300 K": [0.053, 0.52, 4.8, null], "600 K": [0.05, 0.49, 4.6, null], "900 K": [0.046, 0.46, 4.4, null]}, "conductivity_over_relaxation_time_by_axis_1e18_per_ohm_m_s": {"a": {"300 K": [0.038, 0.37, 3.4, null], "600 K": [0.035, 0.35, 3.2, null], "900 K": [0.032, 0.32, 3.0, null]}, "b": {"300 K": [0.056, 0.56, 5.2, null], "600 K": [0.053, 0.52, 4.9, null], "900 K": [0.049, 0.49, 4.7, null]}, "c": {"300 K": [0.064, 0.64, 5.9, null], "600 K": [0.061, 0.6, 5.7, null], "900 K": [0.057, 0.57, 5.5, null]}}, "fermi_level_above_the_conduction_band_bottom_eV": {"300 K": [-0.06, 0.01, 0.14, null], "600 K": [-0.17, -0.05, 0.12, null], "900 K": [-0.31, -0.13, 0.09, null]}, "conductivity_mass_in_electron_masses": {"300 K": [0.53, 0.54, 0.58, null], "600 K": [0.57, 0.57, 0.61, null], "900 K": [0.61, 0.61, 0.64, null]}, "seebeck_mass_in_electron_masses": {"300 K": [0.53, 0.53, 0.54, null], "600 K": [0.54, 0.54, 0.55, null], "900 K": [0.55, 0.55, 0.57, null]}, "highest_power_factor_over_relaxation_time_1e10_W_per_m_K2_s": {"300 K": 3.0, "600 K": 8.2, "900 K": 14}, "doping_at_that_power_factor_per_cm3": {"300 K": 3e+19, "600 K": 9e+19, "900 K": 2e+20}, "seebeck_coefficient_at_that_power_factor_microvolt_per_K": {"300 K": -132, "600 K": -138, "900 K": -141}, "gap_of_these_bands_eV": 2.79}, "ground_state": {"method": "r²SCAN", "program": "dft", "energy_above_hull_meV_per_atom": 0, "magnetic_order": "none"}, "notes_on_the_results": {"notes": ["The bands have a gap of 2.79 eV, against a gap of 2.78 eV without spin–orbit coupling.", "The sums count the calculated bands' states within 1.2 eV of the band edges, with BoltzTraP2's limit on the Fermi function's argument (fd._FD_XMAX) set to 60. For the second set, our script finds the mean squared velocity at each energy in bins of 0.005 meV, on up to eight randomly shifted k-meshes.", "BoltzTraP2 interpolated the bands from 217 k-points that symmetry leaves distinct, and misses further points near the edges by about 1 meV. The crystal's lattice planes lie up to 12.2 Å apart, so each k-point near a band edge was put on a line of 12 across the zone, at right angles to those planes. As a check, the sums were repeated with lines of half as many, and with a Fourier series that is smoother from one line to the next, each time with other random shifts. That changes the given tables of Seebeck coefficients and conductivities by 2% or less, with a coefficient's size taken as at least 86 μV/K and at most 500.", "A null Seebeck coefficient at one doping is where the Fermi level would lie over 0.5 eV beyond the gap, which wasn't calculated."]}, "run_times": {"this_property": ["r²SCAN+SOC single point with band energies, 3 runs (28 atoms, 24 k-points): from 17 s (bands at 32 k-points) to 26 s (bands at 14 k-points) on 16 vCPUs, summing to 67 s.", "r²SCAN+SOC single point with band energies (28 atoms, 24 k-points, bands at 149 k-points): 4.5 min on 16 vCPUs (Intel Xeon).", "BoltzTraP2, band interpolation and Boltzmann transport, 3 runs (28 atoms, 18 bands): from 21 s to 26 s (both of those: 217 irreducible k-points) on 4 vCPUs (AMD EPYC), summing to 69 s.", "Together these used 94 vCPU-minutes."]}}